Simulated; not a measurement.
{"material": "amorphous Ti₈₅Nb₉Pb₆ oxide", "nominal_atomic_percent": {"Nb": 3.02, "O": 66.5, "Pb": 2.01, "Ti": 28.48}, "how_its_cells_were_made": "The learned potential PET-MAD-S 1.6 cooled 6 melts of about 100 atoms (starting temperature 2800 to 3400 K) at 62 to 74 K/ps, with its pressure corrected to DFT's, to 45% of their starting temperature, and then to 300 K in a few ps. VASP, in r²SCAN+rVV10 without spin, then relaxed each glass's atoms and volume at 0 K. Springs kept the hot anions from pairing. So fast a quench leaves more disorder than a real glass has, and the composition may really crystallise or unmix.", "cell": "Number 1 of 6. One cell's values scatter about the glass's.", "atoms_in_the_cell": {"Nb": 4, "O": 68, "Pb": 2, "Ti": 28}, "structure": {"method": "A learned potential's quench, last relaxed in r²SCAN+rVV10 by our DFT code.", "cubic_cell_side_angstrom": 10.69, "positions_angstrom": {"Nb": [[9.04, 2.47, 0.85], [2.31, 10.28, 6.55], [5.63, 7.11, 5.91], [3.13, 8.98, 0.71]], "O": [[5.71, 1.27, 10.1], [4.77, 5.96, 0.79], [6.13, 0.16, 2.71], [5.74, 4.79, 2.96], [10.5, 1.05, 1.32], [4.42, 10.3, 1.07], [8.03, 7.8, 8.44], [6.52, 0.13, 5.36], [3.95, 10.03, 5.71], [0.49, 6.16, 2.79], [6.68, 10.17, 8.09], [1.41, 7.62, 0.37], [6.65, 7.38, 2.17], [8.34, 4.41, 4.64], [10.07, 9.95, 9.97], [8.09, 0.55, 0.86], [0.44, 1.63, 8.72], [2.13, 4.08, 6.05], [6.09, 3.85, 8.68], [4.56, 4.0, 5.46], [4.03, 6.19, 6.76], [8.88, 4.72, 8.1], [0.06, 4.12, 4.05], [1.79, 10.29, 0.24], [9.96, 6.36, 0.28], [1.58, 6.64, 5.4], [8.73, 2.28, 3.09], [5.43, 6.71, 8.93], [3.19, 3.04, 8.25], [4.56, 6.63, 4.4], [7.03, 6.04, 6.5], [9.81, 6.35, 5.93], [1.58, 2.58, 2.71], [5.02, 1.67, 7.22], [5.22, 8.47, 7.21], [1.34, 9.19, 5.14], [8.58, 10.14, 3.47], [2.03, 1.37, 6.16], [6.54, 9.15, 10.57], [2.31, 8.17, 7.35], [4.29, 3.79, 10.34], [2.59, 0.04, 2.71], [8.4, 1.62, 5.46], [7.38, 3.29, 1.23], [3.8, 8.46, 9.8], [0.55, 9.85, 7.61], [10.67, 6.97, 8.23], [2.18, 2.15, 0.05], [8.5, 5.44, 2.44], [0.69, 4.36, 9.18], [3.0, 4.71, 3.41], [2.81, 10.68, 8.35], [6.7, 8.21, 4.78], [8.87, 8.32, 1.31], [0.22, 9.26, 2.36], [3.93, 1.82, 4.54], [9.7, 8.98, 5.8], [6.34, 2.6, 3.93], [10.3, 3.71, 1.32], [3.62, 7.89, 2.19], [9.25, 7.54, 3.71], [10.22, 2.94, 6.57], [7.32, 5.65, 10.46], [2.57, 6.03, 9.16], [4.29, 2.21, 2.14], [8.96, 2.56, 9.67], [1.87, 4.86, 0.72], [0.0, 0.81, 4.48]], "Pb": [[8.99, 10.62, 7.33], [6.88, 3.53, 6.41]], "Ti": [[2.45, 3.74, 10.0], [10.46, 9.74, 4.24], [9.57, 10.11, 0.93], [4.95, 6.6, 2.42], [9.66, 5.63, 4.17], [1.09, 0.04, 9.17], [10.17, 3.21, 8.37], [6.2, 0.07, 0.66], [9.95, 2.49, 4.8], [0.11, 7.52, 1.66], [5.6, 5.24, 9.98], [8.17, 6.52, 1.02], [3.55, 7.24, 8.29], [5.47, 10.59, 6.7], [2.98, 5.47, 5.25], [6.45, 8.49, 8.87], [7.79, 8.45, 3.34], [0.74, 6.22, 9.73], [3.29, 2.73, 6.36], [8.78, 6.33, 7.48], [1.2, 4.33, 2.35], [7.46, 1.03, 3.93], [4.46, 3.45, 3.58], [4.26, 0.7, 3.08], [4.93, 2.52, 9.01], [1.67, 1.2, 1.58], [7.39, 3.89, 2.98], [0.59, 7.8, 6.42]]}}, "density": {"method": "The volume that VASP's r²SCAN+rVV10 gave after the learned potential's quench.", "known_error": "It was 4% from the measured density (root mean square) in 45 oxide glasses and dense films.", "g_per_cm3": 4.37}, "thermal_conductivity": {"method": "Calculated by the harmonic theory of Allen and Feldman, in r²SCAN+rVV10 without spin, by our plane-wave PAW DFT code. That relaxed the cell's atoms again at its volume, to 0.003 eV/Å, and found its force constants by perturbation theory, at 500 eV and Γ. They were interpolated to 4×4×4 wavevectors, with the long-ranged forces of the Born charges. A mode's diffusivity sums its couplings to the others by the heat flux, and we gave that sum's delta function a Gaussian's standard deviation of 1.2 meV, which is four spacings of the lower half of the modes. The modes have Bose–Einstein statistics, and the structure is frozen at every temperature. Anharmonicity, the long free paths of sound waves, any electrons' heat and a film's interfaces are left out.", "known_error": "It usually reads low, and it failed its check on films. For about 55 bulk oxide glasses at room temperature, it gave a median 0.8 of the measured value, and 0.65 to 1.1 for eight in ten. About a quarter of those were measured as diffusivities, which we multiplied by our own heat capacities. For 19 oxide and nitride films the median was 0.8 too, but that range was 0.5 to 1.6, and it predicted the changes between one laboratory's films no better than assuming none. In–Zn and In–Ga–Zn oxides read 0.45 to 0.75, and no oxide of Hf or Zr could be checked. Other temperatures are nearly unchecked, and the cold values can be much lower still, as Si₃N₄'s was at 100 K.", "at_300_k_w_per_m_k": 1.02, "along_x_y_and_z_at_300_k_w_per_m_k": [0.977, 1.12, 0.979], "by_temperature_w_per_m_k": {"100 K": 0.471, "150 K": 0.681, "200 K": 0.834, "250 K": 0.944, "300 K": 1.02, "400 K": 1.13, "500 K": 1.18, "600 K": 1.22}}, "dielectric_response": {"method": "Perturbation theory in r²SCAN+rVV10 by our DFT code, on a shifted 2×2×2 mesh, with the ions' part from the harmonic modes at Γ. One soft mode can dominate that part in a cell.", "known_error": "These weren't themselves checked against measurements. In 356 oxide cells both constants were a median 2% above those of a method in VASP, whose static constant erred by about 25% against measured oxides. That one was 1.6 to 1.8 times too high for five of nine films with much La or Zr, and only 0.4 to 0.6 of the four highest measured constants, those of Nb₂O₅, SrTa₂O₆, LaLuO₃ and a bismuth borate.", "electronic_dielectric_constant": 5.39, "static_dielectric_constant": 27.9, "mean_born_charges_e": {"Nb": 6.22, "O": -2.63, "Pb": 3.38, "Ti": 5.27}}, "run_times": ["r²SCAN+rVV10 relaxation, perturbation theory with a field and Allen–Feldman sums in our DFT code (102 atoms): 706 s on 16 vCPUs (AMD EPYC)."]}